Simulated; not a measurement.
{"formula": "InZr4N3", "space_group": "P6_3/mmc", "property": "orbital make-up of the electronic states", "method": {"name": "r²SCAN, with Löwdin's projections of the states", "program": "our DFT code", "known_error": "In our tests on 61 crystals, our DFT code and VASP agreed within 0.05 eV on a centre and 1 point on a share nine times in ten, but another choice of orbitals often changes a share by 10 to 60% of itself, and typically moves a centre by 0.1 eV, or by 0.3 for an early metal's d and 0.7 for a metal's p."}, "notes": ["Our DFT code projects the states on free atoms' orbitals, made orthogonal by Löwdin's method, and our own script averages over energy, so counts and shares are approximate.", "A shell's centre is the mean energy of the middle 80% of its filled states, over all its element's atoms, and its marks are the means around their 10% and 90% points. Its count includes its share of the bonds, so a formally empty shell has one too.", "What a shell has below the lowest energy that is counted, as in the 2s bands of N, O and F, is left out, so its count can be short.", "Energies are from the Fermi level, and states are counted down to −12 eV, or −17 for In 5s. A shell may have gaps between its marks, so its centre is a mean and needn't be a level. Weight in a distant band can pull a mark far out, and the centre too.", "Densities of states are of both spins, and are converged to about 5%, except beside narrow peaks and in dips. Those at the Fermi level are averaged over about 0.1 eV, so beside a steep edge they take in its tail.", "The rest of the states lies in shells that aren't named, such as most elements' outer s, or in no orbital, as between the atoms. Most metals' empty p shells aren't projected on, so their neighbours' counts and shares take in part of that weight.", "These states are calculated without spin–orbit coupling, which would split In 5p."], "values": {"filled_shells": {"In 5s": {"electrons_per_atom": 1.1, "centre_eV": -5.68, "lower_mark_eV": -8.4, "upper_mark_eV": -2.6}, "In 5p": {"electrons_per_atom": 2.2, "centre_eV": -2.79, "lower_mark_eV": -6.7, "upper_mark_eV": -1.1}, "Zr 4d": {"electrons_per_atom": 2.6, "centre_eV": -3.45, "lower_mark_eV": -6.4, "upper_mark_eV": -0.6}, "N 2p": {"electrons_per_atom": 4.1, "centre_eV": -5.41, "lower_mark_eV": -6.7, "upper_mark_eV": -4.0}}, "states_at_the_fermi_level_per_eV_per_atom": 0.25, "mean_states_per_eV_per_atom_in_ranges_from_the_fermi_level": {"−1.5 to 0 eV": 0.35, "−0.3 to 0 eV": 0.23, "0 to 0.3 eV": 0.27, "0 to 1.5 eV": 0.44}, "shares_at_the_fermi_level_percent": {"Zr 4d": 83, "N 2p": 8, "In 5p": 5, "In 5s": 1, "the rest": 4}, "states_at_the_fermi_level_per_eV_per_atom_of_its_element": {"In 5s": 0.022, "In 5p": 0.098, "Zr 4d": 0.42, "N 2p": 0.053}}, "structure": {"cell": {"a": 3.259, "c": 25.593}, "sites": [["In", "2c", "1/3", "2/3", 0.25], ["Zr", "4e", 0, 0, 0.1527], ["Zr", "4f", "1/3", "2/3", 0.0533], ["N", "2a", 0, 0, 0], ["N", "4f", "1/3", "2/3", 0.6028]], "relaxed_in": "r²SCAN", "starting_structure": "a calculated one from the Open Quantum Materials Database"}, "ground_state": {"method": "r²SCAN", "program": "our DFT code", "energy_above_hull_meV_per_atom": 0, "magnetic_order": "none"}, "notes_on_the_results": {"notes": ["Within 1.5 eV of the Fermi level the density of states, per eV and atom and averaged over about 0.1 eV, is highest (0.69) at +0.70 eV. Within 1.5 eV of the Fermi level it is lowest (0.22) at −0.15 eV."]}, "run_times": {"this_property": ["Our DFT code, r²SCAN single point with density of states (16 atoms, 507 k-points, 1,587-point k-mesh for the density of states): 20 s on 16 vCPUs (AMD EPYC)."]}}